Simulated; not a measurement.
{"formula": "BaZn3ScGaO7", "space_group": "P6_3mc", "property": "Seebeck coefficient against doping and temperature", "of": {"carriers": "holes"}, "method": {"name": "Boltzmann equation at a constant relaxation time, on HSE06's bands with spin–orbit coupling, as our own script fitted them to its levels and r²SCAN's", "program": "The DFT code and BoltzTraP2 26.3.1", "known_error": "In our only tests with gaps over 1 eV in r²SCAN, on three oxides and TiCoSb, whose gaps reach 2.2 eV, it fell short of all 14 measured coefficients, typically by a third. Our checks add no k-points between the lines that a note describes, so a value can occasionally be off by several times what they show, above all where many bands cross near an edge, as in a supercell."}, "notes": ["Each mass is that of one parabolic band with as many holes and the same conductivity or Seebeck coefficient.", "While one sign of carrier conducts, the coefficient depends on how the relaxation time changes with energy, and not on its length. The second set of values has scattering in proportion to the density of states, which in doped crystals missed measurements by more, nearly always falling short, and sometimes had the wrong sign.", "Doping only moves the Fermi level in the static crystal's bands, which is crude at 10²¹ per cm³. Phonon drag and polarons are left out, and whether the crystal can be so doped or so heated isn't calculated.", "The remaining notes are on the crystal's structure and ground state.", "The gap in r²SCAN is typically 20 to 30% too narrow, by our tests."], "caution": "Some of these results are doubtful; see the notes after them.", "structure": {"cell": {"a": 6.202, "c": 10.073}, "sites": [["Ba", "2b", "1/3", "2/3", 0], ["Zn", "6c", 0.1728, 0.8272, 0.3207], ["Sc", "2b", "1/3", "2/3", 0.6404], ["Ga", "2a", 0, 0, 0.0717], ["O", "2a", 0, 0, 0.2556], ["O", "6c", 0.1643, 0.8357, 0.5156], ["O", "6c", 0.4916, 0.5084, 0.757]], "relaxed_in": "r²SCAN", "starting_structure": "a calculated one from the Materials Project"}, "values": {"net_doping_per_cm3": [1e+18, 1e+19, 1e+20, 1e+21], "seebeck_coefficient_microvolt_per_K": {"300 K": [746, 548, 350, 155], "600 K": [807, 609, 411, 213], "900 K": [837, 638, 440, 241]}, "seebeck_coefficient_with_scattering_by_density_of_states_microvolt_per_K": {"300 K": [720, 522, 327, 143], "600 K": [788, 590, 392, 195], "900 K": [818, 619, 421, 222]}, "seebeck_coefficient_by_axis_microvolt_per_K": {"a": {"300 K": [747, 549, 351, 154], "600 K": [805, 606, 408, 209], "900 K": [832, 634, 435, 236]}, "c": {"300 K": [711, 513, 320, 181], "600 K": [880, 682, 485, 298], "900 K": [921, 722, 524, 324]}}, "conductivity_over_relaxation_time_1e18_per_ohm_m_s": {"300 K": [0.0094, 0.094, 0.94, 9.4], "600 K": [0.0091, 0.091, 0.91, 9.0], "900 K": [0.0083, 0.083, 0.83, 8.2]}, "conductivity_over_relaxation_time_by_axis_1e18_per_ohm_m_s": {"a": {"300 K": [0.014, 0.14, 1.4, 14], "600 K": [0.013, 0.13, 1.3, 13], "900 K": [0.012, 0.12, 1.2, 12]}, "c": {"300 K": [0.00085, 0.0084, 0.081, 0.64], "600 K": [0.00099, 0.0099, 0.099, 1.1], "900 K": [0.0013, 0.013, 0.13, 1.4]}}, "fermi_level_below_the_valence_band_top_eV": {"300 K": [-0.16, -0.1, -0.04, 0.04], "600 K": [-0.37, -0.25, -0.13, 0.01], "900 K": [-0.59, -0.42, -0.24, -0.04]}, "conductivity_mass_in_electron_masses": {"300 K": [3.0, 3.0, 3.0, 3.0], "600 K": [3.1, 3.1, 3.1, 3.1], "900 K": [3.4, 3.4, 3.4, 3.5]}, "seebeck_mass_in_electron_masses": {"300 K": [7.1, 7.1, 7.0, 6.4], "600 K": [5.7, 5.7, 5.7, 5.4], "900 K": [4.8, 4.8, 4.7, 4.5]}, "highest_power_factor_over_relaxation_time_1e10_W_per_m_K2_s": {"300 K": 23, "600 K": 41, "900 K": 47}, "doping_at_that_power_factor_per_cm3": {"300 K": 9e+20, "600 K": 1e+21, "900 K": 1e+21}, "seebeck_coefficient_at_that_power_factor_microvolt_per_K": {"300 K": 167, "600 K": 213, "900 K": 241}, "gap_of_these_bands_eV": 4.15}, "ground_state": {"method": "r²SCAN", "program": "dft", "energy_above_hull_meV_per_atom": 0, "magnetic_order": "none"}, "notes_on_the_results": {"notes": ["The bands are r²SCAN's, corrected by a fit to HSE06's own levels at 34 k-points. Near the edges the fit misses a point that is left out of it by about 2 meV, on average.", "The bands have a gap of 4.15 eV, against a gap of 2.98 eV in r²SCAN with spin–orbit coupling.", "Within 0.3 eV of their top, the valence bands have maxima at Γ (one valley, shared by 4 bands) and at Γ (one valley, 0.11 eV lower).", "The sums count the calculated bands' states within 1.2 eV of the band edges, with BoltzTraP2's limit on the Fermi function's argument (fd._FD_XMAX) set to 60. For the second set, our script finds the mean squared velocity at each energy in bins of 0.005 meV, on up to eight randomly shifted k-meshes.", "BoltzTraP2 interpolated the bands from 81 k-points that symmetry leaves distinct, and misses further points near the edges by about 1 meV. The crystal's lattice planes lie up to 10.1 Å apart, so each k-point near a band edge was put on a line of 16 across the zone, at right angles to those planes. As a check, the sums were repeated with lines of half as many, and with a Fourier series that is smoother from one line to the next, each time with other random shifts. That changes the given tables of Seebeck coefficients and conductivities by 4% or less, with a coefficient's size taken as at least 86 μV/K and at most 500.", "The values without an axis are for grains of all orientations side by side. It can conduct under 5% as well along c as it does at best, so the coefficient there is of little use.", "The highest power factor is sought among the dopings of 10¹⁷ to 10²¹ per cm³ that give the coefficient the carriers' own sign, and leave the Fermi level within 0.5 eV of the gap. At 600 and 900 K it is still rising at one of those limits."]}, "run_times": {"this_property": ["r²SCAN+SOC single point with band energies, 4 runs (26 atoms, 48 k-points): from 21 s (bands at 6 k-points) to 36 s (bands at 21 k-points) on 16 vCPUs (AMD EPYC), summing to 1.9 min.", "Gaussian-process model of a hybrid's correction to the bands, 3 runs: 1 s each on 4 vCPUs (Intel Xeon), summing to 3 s.", "HSE06+SOC single point with band energies, 5 runs (26 atoms, 18 k-points, light settings): from 2.4 min to 5.0 min (both of those: bands at 6 k-points) on 32 vCPUs, summing to 16 min.", "r²SCAN+SOC single point with band energies (26 atoms, 48 k-points, bands at 53 k-points): 1.9 min on 16 vCPUs (Intel Xeon).", "BoltzTraP2, band interpolation and Boltzmann transport, 3 runs (26 atoms, 28 bands): from 44 s to 60 s (both of those: 81 irreducible k-points) on 4 vCPUs (AMD EPYC), summing to 2.5 min.", "BoltzTraP2, band interpolation and search for valleys (26 atoms, 28 bands, 34 irreducible k-points): 3 s on 4 vCPUs (AMD EPYC).", "Together these used 9.9 vCPU-hours."]}}